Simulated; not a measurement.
{"material": "amorphous SiO₂/largely crystalline HfO₂ with an oxide layer of 75% Lu and 25% P", "family": "dipole layers between amorphous silica and largely crystalline hafnia", "design": {"dopant": "Lu", "codopant": "P", "share": 25}, "added_cations_1e14_per_cm2": {"Lu": 5.44, "P": 1.81}, "method": "Learned potentials made this structure. NEP89 quenched the two films, and PET-MAD relaxed them, and then, with every mass set to 25 u, melted the middle of the stack at 5000 K, held it at 3200 K for 4.5 ps, cooled it to 1400 K in 9 ps and then to 100 K, and relaxed it. r²SCAN at 500 eV (PAW, Γ point, dipole correction) then relaxed it for up to 12 steps, towards 0.12 eV/Å. Atoms tagged 0 stayed where the potentials put them, and those tagged 2 moved as one body. The undoped stacks' and crystalline oxides' values were calculated beforehand in the DFT code, with the same PAW files. A threshold shift is the vacuum step of a blank, which is the same stack with a layer of HfO₂, less this stack's. In trials with P alone, no chain of bonds joined the silica to the hafnia in 3 of 16 cells. The shift of such a cell is that of two separate faces with the oxide between them, and not of a bonded gate stack.", "check_against_measurements": "This method missed its check: for six elements, differences between mean shifts were 0.32 V off, where 0.25 was allowed and predicting no change gives 0.44. That supports a large change's direction, and not its size. The other quantities are unchecked. No measured shift was compared for Lu. No measured shift was compared for P.", "limits": "There is no silicon channel, gate metal or fixed charge, and the layer was put at the interface by hand. The potentials have no explicit long-range electrostatics. PET-MAD's energies favour large dipoles more than r²SCAN's do, so it probably exaggerates differences between layers. The slab's free faces can set its gap. The melt's height is fixed by an assumed volume for each oxide, which the added thickness mostly repeats.", "note": "This is one small glass. Its step scatters from glass to glass by 0.6 to 1.2 V, depending on the layer, so only the mean of many is a prediction. A state's shares are as the DFT code divides it among the atoms, and another division would give other shares.", "zero_of_the_shifts": "The blank only adds HfO₂ to HfO₂, which should shift nothing, yet its vacuum step lies 0.26 ± 0.05 V from that of the stack with no layer, for an unknown cause. So the zero of these shifts is unsure by about that much, and those from the blank were mostly more negative than the measured ones.", "threshold_shift_of_all_cells_V": {"mean": -0.301, "standard_error": 0.088, "cells": 125, "mean_from_the_stack_with_no_layer": -0.046}, "r2SCAN": {"vacuum_step_hafnia_less_silica_eV": -1.992, "slab_gap_eV": 3.653, "highest_filled_state_shares": {"Si": 0.03, "O": 0.93, "Hf": 0.01, "Lu": 0.04, "P": 0.0}, "lowest_empty_state_shares": {"Si": 0.0, "O": 0.4, "Hf": 0.6, "Lu": 0.0, "P": 0.0}, "threshold_shift_V": 0.574, "largest_force_left_eV_per_angstrom": 0.101, "dopants": {"Lu": {"effective_coordination_number": 5.32, "oxygen_bond_angstrom": 2.199, "share_of_its_oxygens_on_Si": 0.44, "share_of_its_oxygens_on_Hf": 0.52}, "P": {"effective_coordination_number": 3.92, "oxygen_bond_angstrom": 1.539, "share_of_its_oxygens_on_Si": 0.38, "share_of_its_oxygens_on_Hf": 0.12}}, "Si_O_Si_bridges": 38, "oxygens_on_one_Si": 19, "O_O_bonds": 0}, "structure_from_the_learned_potentials": {"cell_angstrom": [10.5, 10.5, 29.0], "elements": "Si O O Si Si Si Si O O Si Si O Si O O O O O O Si O O Si O O O O Si O Si O Si O O O O O O Si O O O Si O Si O Si Si O Si O Si Si O O Si O O O O O O O Si O Si O O O O O O O O O Hf Hf Hf O O O Hf O Hf O Hf O Hf Hf Hf O O O Hf O O Hf Hf O O Hf Hf O O O Hf O O Hf O O Hf O O O O O Hf Hf O O Hf O O Hf O O Hf Hf O O O O O O O O O O O Hf O O O O O O Lu O O Lu O O P Lu O Lu O O O P O O Lu Lu O", "tags": "0001100000110101011101100110010111110111010011111000110111100100101010101212122222122221221121121121212111221112112121221122122221112112112111221111111111111111111111", "positions_angstrom": [[0.76, 0.581, 5.778], [4.452, 4.374, 7.944], [8.65, 3.185, 6.667], [8.094, 3.092, 14.018], [2.885, 5.803, 10.828], [4.683, 7.5, 6.477], [5.706, 1.906, 5.87], [0.191, 9.733, 6.484], [2.17, 0.05, 5.125], [8.631, 1.666, 6.078], [7.106, 6.034, 10.719], [5.436, 9.052, 11.862], [9.533, 9.768, 7.627], [8.608, 4.512, 13.393], [4.379, 6.017, 5.864], [1.975, 6.227, 9.455], [1.183, 1.844, 6.703], [1.283, 0.327, 10.976], [2.246, 2.641, 13.56], [9.368, 4.094, 10.424], [5.341, 3.475, 5.606], [7.787, 3.169, 15.622], [5.376, 5.678, 13.404], [3.704, 10.429, 7.38], [3.813, 7.754, 7.833], [5.546, 10.168, 9.368], [10.336, 8.47, 10.918], [9.352, 4.511, 7.271], [2.787, 3.875, 5.967], [9.288, 5.757, 12.631], [4.206, 8.718, 5.487], [0.46, 1.493, 17.441], [10.278, 10.048, 8.994], [4.554, 7.04, 13.712], [5.744, 8.991, 16.06], [6.304, 0.987, 11.534], [7.197, 1.58, 5.328], [8.291, 6.928, 11.749], [3.561, 3.467, 9.058], [5.958, 5.836, 11.839], [8.646, 0.603, 7.32], [3.473, 4.288, 10.469], [1.56, 3.396, 6.914], [2.054, 3.38, 8.46], [2.977, 7.524, 9.199], [4.369, 4.381, 13.549], [8.86, 8.623, 11.535], [3.144, 3.7, 14.41], [2.106, 8.854, 9.472], [7.62, 7.162, 7.626], [9.89, 1.242, 5.085], [4.726, 0.668, 8.41], [6.218, 9.949, 10.843], [9.774, 2.677, 10.951], [8.622, 8.436, 7.623], [0.817, 9.578, 10.136], [7.135, 6.763, 9.243], [4.02, 1.9, 9.303], [6.654, 2.632, 13.32], [9.582, 4.357, 8.867], [0.354, 4.46, 6.635], [9.017, 8.419, 15.456], [4.675, 0.869, 5.15], [4.265, 4.461, 6.319], [6.499, 5.611, 14.55], [3.661, 10.243, 5.755], [3.973, 7.019, 10.403], [8.454, 5.859, 7.042], [3.588, 2.969, 15.828], [5.608, 1.663, 7.487], [10.163, 5.201, 11.414], [6.298, 7.531, 6.739], [0.122, 4.766, 20.26], [6.594, 1.621, 23.913], [5.188, 1.703, 20.264], [5.156, 1.62, 22.387], [9.468, 0.075, 14.385], [10.412, 5.115, 22.383], [6.269, 10.369, 22.1], [9.039, 5.114, 23.851], [3.743, 6.875, 21.908], [10.406, 1.619, 22.384], [3.498, 6.706, 16.543], [5.154, 8.621, 22.393], [3.741, 10.373, 21.905], [7.742, 10.368, 23.485], [9.001, 3.36, 21.9], [0.753, 6.759, 19.517], [7.744, 6.867, 23.485], [7.745, 3.364, 23.483], [4.664, 0.941, 13.534], [7.731, 3.97, 18.266], [3.783, 8.625, 23.865], [9.102, 3.212, 19.738], [9.598, 2.331, 17.858], [8.995, 6.87, 21.901], [3.859, 1.378, 18.298], [6.369, 0.058, 19.826], [1.342, 8.62, 23.912], [2.543, 1.247, 19.875], [2.492, 6.87, 23.49], [5.866, 3.565, 19.181], [6.278, 3.368, 22.092], [6.52, 8.59, 20.332], [2.947, 0.286, 16.961], [1.865, 3.283, 19.835], [1.028, 3.367, 22.092], [6.6, 5.116, 23.913], [1.5, 9.956, 19.724], [2.166, 8.296, 18.825], [3.761, 3.439, 18.952], [2.494, 3.367, 23.486], [1.59, 2.591, 17.918], [0.183, 8.598, 20.374], [1.021, 6.869, 22.099], [7.114, 7.23, 17.872], [1.019, 10.37, 22.099], [7.48, 6.91, 19.873], [2.49, 10.371, 23.489], [9.035, 8.619, 23.856], [9.18, 5.996, 16.031], [7.724, 1.81, 17.254], [3.785, 1.62, 23.861], [3.75, 3.366, 21.904], [3.308, 4.837, 17.105], [6.27, 6.87, 22.102], [1.348, 5.117, 23.912], [10.406, 8.62, 22.385], [5.161, 5.117, 22.388], [9.364, 6.74, 19.098], [7.578, 1.953, 19.713], [2.322, 4.93, 15.132], [8.991, 10.37, 21.898], [1.995, 5.269, 18.692], [0.106, 2.017, 20.264], [6.595, 8.619, 23.915], [5.773, 1.992, 17.692], [7.588, 10.305, 18.288], [1.342, 1.623, 23.914], [5.3, 4.769, 17.53], [7.489, 8.95, 16.835], [0.413, 0.11, 18.287], [3.788, 5.118, 23.857], [9.035, 1.614, 23.858], [3.17, 9.122, 14.84], [9.215, 1.964, 13.666], [8.939, 9.294, 12.956], [0.714, 1.831, 12.216], [6.324, 5.256, 20.217], [8.275, 0.332, 16.042], [7.146, 5.267, 16.505], [0.463, 1.132, 15.883], [7.734, 9.327, 10.606], [9.875, 7.104, 15.307], [2.503, 6.923, 14.31], [7.796, 4.581, 10.642], [2.448, 0.753, 14.885], [4.746, 10.067, 18.739], [0.788, 7.436, 15.674], [0.778, 0.176, 13.628], [6.107, 1.184, 13.084], [2.32, 6.032, 12.3], [6.938, 0.167, 13.851], [3.719, 8.74, 17.074], [5.115, 9.096, 13.932], [9.981, 6.731, 13.735]]}, "structure_after_r2SCAN": {"cell_angstrom": [10.5, 10.5, 29.0], "elements": "Si O O Si Si Si Si O O Si Si O Si O O O O O O Si O O Si O O O O Si O Si O Si O O O O O O Si O O O Si O Si O Si Si O Si O Si Si O O Si O O O O O O O Si O Si O O O O O O O O O Hf Hf Hf O O O Hf O Hf O Hf O Hf Hf Hf O O O Hf O O Hf Hf O O Hf Hf O O O Hf O O Hf O O Hf O O O O O Hf Hf O O Hf O O Hf O O Hf Hf O O O O O O O O O O O Hf O O O O O O Lu O O Lu O O P Lu O Lu O O O P O O Lu Lu O", "tags": "0001100000110101011101100110010111110111010011111000110111100100101010101212122222122221221121121121212111221112112121221122122221112112112111221111111111111111111111", "positions_angstrom": [[0.76, 0.581, 5.778], [4.452, 4.374, 7.944], [8.65, 3.185, 6.667], [8.192, 3.147, 13.855], [2.906, 5.788, 10.788], [4.683, 7.5, 6.477], [5.706, 1.906, 5.87], [0.191, 9.733, 6.484], [2.17, 0.05, 5.125], [8.631, 1.666, 6.078], [7.186, 6.045, 10.669], [5.67, 9.004, 11.73], [9.533, 9.768, 7.627], [8.716, 4.582, 13.304], [4.379, 6.017, 5.864], [1.985, 6.234, 9.439], [1.183, 1.844, 6.703], [1.398, 0.431, 10.814], [2.444, 2.683, 13.442], [9.404, 4.075, 10.403], [5.341, 3.475, 5.606], [7.865, 3.245, 15.446], [5.498, 5.759, 13.298], [3.704, 10.429, 7.38], [3.813, 7.754, 7.833], [5.603, 10.146, 9.285], [10.478, 8.512, 10.905], [9.352, 4.511, 7.271], [2.787, 3.875, 5.967], [9.419, 5.8, 12.532], [4.206, 8.718, 5.487], [0.601, 1.734, 17.131], [10.302, 10.055, 8.977], [4.628, 7.092, 13.569], [5.868, 9.128, 15.853], [6.476, 0.98, 11.368], [7.197, 1.58, 5.328], [8.413, 6.941, 11.639], [3.57, 3.455, 9.043], [6.006, 5.871, 11.729], [8.646, 0.603, 7.32], [3.484, 4.27, 10.456], [1.56, 3.396, 6.914], [2.054, 3.38, 8.46], [2.993, 7.526, 9.193], [4.575, 4.416, 13.541], [8.963, 8.64, 11.422], [3.344, 3.687, 14.344], [2.175, 8.883, 9.44], [7.62, 7.162, 7.626], [9.89, 1.242, 5.085], [4.726, 0.668, 8.41], [6.383, 9.941, 10.696], [9.777, 2.633, 10.878], [8.622, 8.436, 7.623], [0.899, 9.631, 10.073], [7.159, 6.764, 9.213], [4.027, 1.89, 9.308], [6.776, 2.694, 13.106], [9.582, 4.357, 8.867], [0.354, 4.46, 6.635], [9.155, 8.447, 15.31], [4.675, 0.869, 5.15], [4.265, 4.461, 6.319], [6.687, 5.824, 14.362], [3.661, 10.243, 5.755], [3.981, 7.017, 10.399], [8.454, 5.859, 7.042], [3.78, 2.904, 15.748], [5.608, 1.663, 7.487], [10.275, 5.167, 11.338], [6.298, 7.531, 6.739], [0.173, 5.029, 19.944], [6.746, 1.865, 23.589], [5.345, 1.968, 19.995], [5.308, 1.864, 22.063], [9.551, 0.152, 14.176], [10.563, 5.36, 22.059], [6.42, 10.613, 21.776], [9.19, 5.358, 23.527], [3.894, 7.12, 21.584], [10.558, 1.864, 22.06], [3.613, 6.85, 16.358], [5.305, 8.865, 22.069], [3.892, 10.617, 21.58], [7.893, 10.612, 23.161], [9.152, 3.604, 21.576], [0.822, 7.021, 19.188], [7.896, 7.112, 23.161], [7.896, 3.609, 23.159], [4.789, 0.992, 13.307], [7.883, 4.257, 18.121], [3.934, 8.869, 23.541], [9.265, 3.437, 19.425], [9.744, 2.59, 17.54], [9.146, 7.114, 21.576], [3.932, 1.677, 17.765], [6.385, 0.284, 19.49], [1.494, 8.864, 23.588], [2.728, 1.484, 19.483], [2.643, 7.114, 23.165], [6.004, 3.741, 18.934], [6.429, 3.612, 21.768], [6.489, 8.8, 20.006], [2.926, 0.379, 16.694], [2.042, 3.484, 19.575], [1.179, 3.612, 21.768], [6.751, 5.36, 23.589], [1.683, 10.212, 19.359], [2.281, 8.494, 18.492], [3.906, 3.644, 18.668], [2.645, 3.612, 23.162], [1.747, 2.827, 17.599], [0.376, 8.852, 20.06], [1.172, 7.114, 21.775], [7.158, 7.338, 17.612], [1.17, 10.615, 21.774], [7.501, 7.124, 19.593], [2.641, 10.615, 23.165], [9.186, 8.864, 23.531], [9.371, 6.019, 15.906], [7.892, 1.877, 17.06], [3.936, 1.864, 23.537], [3.901, 3.61, 21.58], [3.44, 5.01, 16.957], [6.421, 7.115, 21.777], [1.499, 5.361, 23.588], [10.557, 8.865, 22.061], [5.312, 5.361, 22.064], [9.422, 7.079, 18.827], [7.76, 2.106, 19.366], [2.506, 4.916, 15.05], [9.142, 10.615, 21.574], [2.161, 5.461, 18.538], [0.29, 2.241, 19.964], [6.746, 8.863, 23.591], [5.948, 2.14, 17.445], [7.676, 10.401, 18.054], [1.493, 1.867, 23.59], [5.447, 4.885, 17.25], [7.613, 9.051, 16.611], [0.505, 0.363, 18.004], [3.94, 5.363, 23.533], [9.186, 1.859, 23.534], [3.273, 9.171, 14.626], [9.32, 2.036, 13.501], [8.95, 9.299, 12.846], [0.852, 1.938, 12.059], [6.287, 5.499, 19.945], [8.468, 0.4, 15.871], [7.304, 5.392, 16.302], [0.587, 1.331, 15.589], [7.895, 9.334, 10.422], [10.024, 7.151, 15.183], [2.605, 6.956, 14.195], [7.856, 4.586, 10.648], [2.528, 0.746, 14.617], [4.782, 10.346, 18.385], [0.929, 7.49, 15.581], [0.853, 0.206, 13.393], [6.243, 1.235, 12.9], [2.351, 5.976, 12.267], [7.07, 0.263, 13.725], [3.82, 8.897, 16.854], [5.237, 9.146, 13.76], [10.142, 6.78, 13.615]]}, "run_times": ["melt and quench of 2 cells with the learned potential PET-MAD, 64 runs (166 atoms): 4,031 to 7,036 s each on 4 vCPUs (AMD EPYC).", "r²SCAN relaxation, 126 runs (166 atoms): 109 to 1,159 s each on 16 vCPUs (AMD EPYC, Intel Xeon).", "HSE06 single point, 4 runs (166 atoms): 487 to 1,197 s each on 16 vCPUs (AMD EPYC, Intel Xeon)."]}